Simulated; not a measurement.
{"formula": "CuIn2SbO6", "space_group": "R3", "property": "orbital make-up of the electronic states", "method": {"name": "r²SCAN, with Löwdin's projections of the states", "program": "our DFT code", "known_error": "In our tests on 61 crystals, our DFT code and VASP agreed within 0.05 eV on a centre and 1 point on a share nine times in ten, but another choice of orbitals often changes a share by 10 to 60% of itself, and typically moves a centre by 0.1 eV, or by 0.3 for an early metal's d and 0.7 for a metal's p."}, "notes": ["Our DFT code projects the states on free atoms' orbitals, made orthogonal by Löwdin's method, and our own script averages over energy, so counts and shares are approximate.", "A shell's centre is the mean energy of the middle 80% of its filled states, over all its element's atoms, and its marks are the means around their 10% and 90% points. Its count includes its share of the bonds, so a formally empty shell has one too.", "What a shell has below the lowest energy that is counted, as in the 2s bands of N, O and F, is left out, so its count can be short.", "Energies are from the Fermi level, and states are counted down to −12 eV, or −17 for In 5s and Sb 5s. A shell may have gaps between its marks, so its centre is a mean and needn't be a level. Weight in a distant band can pull a mark far out, and the centre too.", "Densities of states are of both spins, and are converged to about 5%, except beside narrow peaks and in dips. Those at the Fermi level are averaged over about 0.1 eV, so beside a steep edge they take in its tail.", "The rest of the states lies in shells that aren't named, such as most elements' outer s, or in no orbital, as between the atoms. Most metals' empty p shells aren't projected on, so their neighbours' counts and shares take in part of that weight.", "These states are calculated without spin–orbit coupling, which would split In 5p and Sb 5p.", "The remaining notes are on the crystal's structure and ground state.", "r²SCAN binds monovalent Cu in oxides too weakly against divalent Cu and the metal, by about 0.1 eV for each Cu atom in our test against measurement. So it makes Cu₂O unstable against CuO and Cu, though the real one is stable.", "r²SCAN puts Cu's and Ag's filled d levels too high, so such a compound's gap is typically 0.8 to 1.5 eV too narrow, and can close."], "caution": "Some of these results are doubtful; see the notes after them.", "values": {"filled_shells": {"Cu 3d": {"electrons_per_atom": 9.7, "centre_eV": -0.55, "lower_mark_eV": -2.2, "upper_mark_eV": -0.1}, "In 5s": {"electrons_per_atom": 0.6, "centre_eV": -7.28, "lower_mark_eV": -8.7, "upper_mark_eV": -4.6}, "In 5p": {"electrons_per_atom": 0.7, "centre_eV": -5.6, "lower_mark_eV": -7.3, "upper_mark_eV": -3.9}, "Sb 5s": {"electrons_per_atom": 0.8, "centre_eV": -10.09, "lower_mark_eV": -10.4, "upper_mark_eV": -7.6}, "Sb 5p": {"electrons_per_atom": 1.1, "centre_eV": -6.72, "lower_mark_eV": -7.7, "upper_mark_eV": -5.0}, "O 2p": {"electrons_per_atom": 5.0, "centre_eV": -4.82, "lower_mark_eV": -7.6, "upper_mark_eV": -3.2}}, "states_at_the_fermi_level_per_eV_per_atom": 0.13, "mean_states_per_eV_per_atom_in_ranges_from_the_fermi_level": {"−1.5 to 0 eV": 0.67, "−0.3 to 0 eV": 1.33, "0 to 0.3 eV": 0.024, "0 to 1.5 eV": 0.035}, "shares_at_the_fermi_level_percent": {"Cu 3d": 84, "O 2p": 12, "In 5s": 1, "In 5p": 1, "the rest": 2}, "states_at_the_fermi_level_per_eV_per_atom_of_its_element": {"Cu 3d": 1.09, "In 5s": 0.005, "In 5p": 0.003, "Sb 5s": 0.002, "Sb 5p": 0.002, "O 2p": 0.027}}, "structure": {"cell": {"a": 5.434, "c": 14.708}, "sites": [["Cu", "3a", 0, 0, 0], ["In", "3a", 0, 0, 0.2318], ["In", "3a", 0, 0, 0.7456], ["Sb", "3a", 0, 0, 0.4368], ["O", "9b", 0.0073, 0.3579, 0.168], ["O", "9b", 0.0104, 0.7209, 0.3459]], "relaxed_in": "r²SCAN", "starting_structure": "a calculated one from the Alexandria database"}, "ground_state": {"method": "r²SCAN", "program": "our DFT code", "energy_above_hull_meV_per_atom": 92, "magnetic_order": "none"}, "notes_on_the_results": {"notes": ["Averaged over about 0.1 eV, the curve that gives the ranges' means has 0.899 at its own Fermi level, so the figures at the Fermi level depend much on how the states are smeared and sampled.", "Within 1.5 eV of the Fermi level the density of states, per eV and atom and averaged over about 0.1 eV, is highest (2.65) at −0.75 eV. It stays above half of that from −0.83 to −0.63 eV. Unaveraged, it is under 0.002, as in a gap or a very light band, from about −3.04 to −1.09 eV."]}, "run_times": {"this_property": ["Our DFT code, r²SCAN single point with density of states (10 atoms, 8×8×8 k-mesh, 15×15×15 k-mesh for the density of states): 44 s on 16 vCPUs (AMD EPYC)."]}}